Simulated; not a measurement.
{"formula": "CeMoO4Cl", "space_group": "Pc", "property": "relaxed structure and ground state", "method": {"name": "PBE0", "program": "dft", "in_general": "The crystal is relaxed with density functional theory in a plane-wave PAW code, using PBE0, a hybrid functional with a quarter of exact exchange, with spin. DFT starts from a learned potential's guess (PET-MAD or PET-OMat) where that lies near the starting structure, and from the starting structure too where the guess goes far. A few collinear magnetic orders are tried wherever a moment survives, and the relaxation keeps the starting symmetry unless such an order lowers it. All this is at 0 K, for perfectly ordered crystals, without zero-point energy, spin–orbit coupling, a Hubbard U or long-range dispersion forces. Here r²SCAN relaxes each crystal first and searches its magnetic orders. PBE0 then relaxes it again on a coarser k-mesh, and its energy is corrected to the usual mesh by the change that r²SCAN shows between the two. In HSE06, where we tested it, that leaves an error of about 2 meV per atom in an insulator, and up to 20 in a metal. Where both functionals give a crystal no moments and a gap of over 0.15 eV, and r²SCAN shows that the coarser mesh displaces its structure, that is corrected in the same way.", "caveats": ["Elemental Ce has several states of the f electrons in PBE0, and we haven't checked that the lowest is found. So a formation energy is less sure than usual."]}, "notes": ["Ce's 4f electrons are in the valence. Functionals often place such levels poorly, and we haven't tested PBE0 on them.", "Elemental Ce has several states of the f electrons in PBE0, and we haven't checked that the lowest is found. So a formation energy is less sure than usual."], "values": {"volume_Å3_per_atom": 15.87, "density_g_per_cm3": 5.01, "formation_energy_eV_per_atom": -2.611, "band_gap_eV": 3.76, "least_direct_gap_eV": 3.76, "magnetic_order": "antiferromagnetic", "net_spin_moment_μB_per_formula_unit": 0.0, "largest_atomic_spin_moment_μB": 0.95}, "structure": {"cell": {"a": 9.59, "b": 5.869, "c": 7.897, "beta": 90.06}, "sites": [["Ce", "2a", 0, 0.0537, 0], ["Ce", "2a", 0.4231, 0.4455, 0.2478], ["Mo", "2a", 0.567, 0.0028, 0.0323], ["Mo", "2a", 0.856, 0.4936, 0.7814], ["O", "2a", 0.4779, 0.2669, 0.5248], ["O", "2a", 0.4838, 0.2601, 0.9652], ["O", "2a", 0.5531, 0.0675, 0.2496], ["O", "2a", 0.6786, 0.5067, 0.2438], ["O", "2a", 0.7445, 0.0128, 0.4973], ["O", "2a", 0.8694, 0.4314, -0.0008], ["O", "2a", 0.9385, 0.2322, 0.275], ["O", "2a", 0.946, 0.2408, 0.7161], ["Cl", "2a", 0.1936, 0.4811, 0.9936], ["Cl", "2a", 0.2293, 0.0177, 0.2488]], "relaxed_in": "PBE0", "starting_structure": "a measured one from the Crystallography Open Database", "before_relaxation": {"space_group": "Pc", "cell": {"a": 9.551, "b": 5.793, "c": 7.95, "beta": 90.01}, "sites": [["Ce", "2a", 0, 0.0497, 0], ["Ce", "2a", 0.414, 0.4504, 0.2494], ["Mo", "2a", 0.5642, 0.002, 0.0349], ["Mo", "2a", 0.8492, 0.4941, 0.7833], ["O", "2a", 0.4694, 0.2714, 0.5238], ["O", "2a", 0.4751, 0.2634, 0.9682], ["O", "2a", 0.5465, 0.0702, 0.2514], ["O", "2a", 0.6711, 0.4984, 0.2404], ["O", "2a", 0.7446, 0.0269, 0.5009], ["O", "2a", 0.8568, 0.4391, 0.0015], ["O", "2a", 0.9351, 0.2304, 0.2746], ["O", "2a", 0.9403, 0.239, 0.7199], ["Cl", "2a", 0.1822, 0.4896, 0.9986], ["Cl", "2a", 0.2301, 0.0092, 0.2474]]}}, "measured": ["Measured at 297 K: a = 9.551 Å, b = 5.793 Å, c = 7.950 Å and β = 90.01° (Jiao et al., Dalton Transactions, 2023; COD 7714750). The relaxed volume is 1.1% larger. In the measured cell, the relaxed fractional coordinates put every atom within 0.11 Å of its measured place."], "notes_on_the_results": {"notes": ["Relaxed CeMoO₄Cl: space group Pc, 28 atoms in the primitive cell, 15.87 Å³ per atom, 5.01 g/cm³", "Neighbours: Ce1 and Ce2 have 6 O at 2.48 to 2.55 Å and 3 Cl at 2.95 to 3.12 Å [1 more Cl at 3.84 Å]. Mo1 and Mo2 have 5 O (4 at 1.73 to 1.80 and 1 at 2.27 to 2.28 Å) [distorted MoO₅ trigonal bipyramid]. O1, O2, O7 and O8 have 1 Mo at 1.79 to 1.80 Å and 2 Ce at 2.48 to 2.55 Å. O3 and O6 have 2 Mo (1 at 1.76 and 1 at 2.27 to 2.28 Å) (156° apart) and 1 Ce at 2.55 Å. O4 and O5 have 1 Mo at 1.73 Å and 1 Ce at 2.48 Å. Cl1 and Cl2 have 3 Ce at 2.95 to 3.12 Å. The shortest Ce–Mo distance is 3.40 Å, Mo–Mo 3.95 Å and Ce–Ce 4.00 Å.", "DFT ends in this structure both from the starting structure and from a learned potential's guess. Those two relaxations were in r²SCAN, from whose result PBE0 went on.", "Formation energy: −2.611 eV per atom, from double hcp Ce (space group P6_3/mmc, ferromagnetic in the lowest state that our search found in PBE0; PBE0 puts this form 16 meV per atom lower than fcc Ce), bcc Mo (space group Im-3m), O₂ molecules and Cl₂ molecules.", "Magnetism: undecided, since the states that were compared may fill their orbitals differently. The results here are for the one that ends lowest, which is antiferromagnetic, with no net moment. That doubt is from r²SCAN's search. Spins are opposed in all of the Ce2–Ce2 pairs at 4.00 Å and in none of the Ce1–Ce2 pairs at 5.06 Å. The moments within atomic spheres, whose radii are about 0.4 of each atom's shortest bond and so grow with it, are Ce1 ±0.95, Ce2 ±0.95 μB. r²SCAN searched the magnetic orders from 19 collinear starts, and its best with opposed spins was then relaxed in PBE0 too. In PBE0 that lies within 0.1 meV per Ce of parallel spins, which is too little to rank them. The order that can't be ranked against this one has a net moment.", "r²SCAN had relaxed the crystal to 15.75 Å³ per atom.", "Band gap (PBE0): 3.76 eV, direct. That is in the zone of the magnetic cell, which is twice as large as the crystal's primitive cell and folds its bands. On this structure r²SCAN's gap is 0.80 eV, and direct."]}, "run_times": {"this_calculation": ["The learned potential PET-MAD, first guess at the structure, which DFT may not use (28 atoms): 16 s on 4 vCPUs (AMD EPYC).", "r²SCAN single point, with its SCF unconverged, 3 runs (spin-polarised): from 1.9 min (28 atoms, 24 k-points) to 9.3 min (56 atoms, 48 k-points) on 16 vCPUs, summing to 13 min.", "r²SCAN single point, with its SCF unconverged (28 atoms, 8 k-points, spin-polarised): 4.6 min on 4 vCPUs (Intel Xeon).", "r²SCAN single point, 30 runs (spin-polarised): from 73 s (28 atoms, 32 k-points, light settings) to 31 min (56 atoms, 18 k-points, light settings) on 16 vCPUs, summing to 4.0 h.", "r²SCAN single point, 2 runs: 2.8 min (28 atoms, 32 k-points, light settings) and 36 min (56 atoms, 4 k-points, spin-polarised) on 4 vCPUs (Intel Xeon).", "r²SCAN relaxation, with its SCF unconverged, 3 runs (spin-polarised): from 1.8 min (28 atoms, 24 k-points) to 7.4 min (56 atoms, 24 k-points) on 16 vCPUs, summing to 16 min.", "r²SCAN relaxation, 2 runs (spin-polarised): 16 min (56 atoms, 24 k-points, 9 steps) and 33 min (28 atoms, 90 k-points, 18 steps) on 32 vCPUs (AMD EPYC).", "r²SCAN relaxation (28 atoms, 24 k-points, spin-polarised, 7 steps): 9.8 min on 16 vCPUs (AMD EPYC).", "PBE0 single point, with its SCF unconverged, 2 runs (56 atoms, 4 k-points, spin-polarised): 6.8 to 17 min each on 16 vCPUs.", "PBE0 single point, with its SCF unconverged, 2 runs (56 atoms, 9 k-points, spin-polarised): 5.9 to 9.8 min each on 32 vCPUs (Intel Xeon).", "PBE0 single point, 4 runs (spin-polarised): from 17 min (28 atoms, 8 k-points) to 3.0 h (56 atoms, 4 k-points) on 16 vCPUs (AMD EPYC), summing to 6.0 h.", "PBE0 single point (56 atoms, 9 k-points, spin-polarised): 53 min on 32 vCPUs (AMD EPYC).", "PBEsol+U single point, with its SCF unconverged, 4 runs (spin-polarised): from 2.7 min (28 atoms, 8 k-points) to 7.5 min (56 atoms, 4 k-points) on 4 vCPUs (AMD EPYC), summing to 22 min.", "PBEsol+U single point, 2 runs (spin-polarised): 6.5 min (56 atoms, 4 k-points) and 7.5 min (28 atoms, 8 k-points) on 16 vCPUs.", "PBEsol+U single point, 3 runs (spin-polarised): from 27 s (28 atoms, 8 k-points) to 26 min (56 atoms, 4 k-points) on 4 vCPUs, summing to 29 min.", "PBEsol+U search for the lowest filling of the orbitals, with its SCF unconverged (56 atoms, 4 k-points, spin-polarised, light settings): 7.4 min on 4 vCPUs (AMD EPYC).", "PBEsol+U search for the lowest filling of the orbitals (28 atoms, 8 k-points, spin-polarised, light settings): 4.7 min on 4 vCPUs (AMD EPYC).", "PBEsol+U search for the lowest filling of the orbitals (56 atoms, 4 k-points, spin-polarised, light settings): 22 min on 16 vCPUs (Intel Xeon).", "PBE0 relaxation, 2 runs (spin-polarised, 7 steps): 2.1 h (28 atoms, 8 k-points) and 11 h (56 atoms, 4 k-points) on 16 vCPUs (AMD EPYC).", "r²SCAN single point with band energies, 2 runs (56 atoms, 48 k-points, spin-polarised): 26 min (bands at 5 k-points) and 35 min (bands at 64 k-points) on 16 vCPUs (Intel Xeon).", "PBE0 single point with band energies (56 atoms, 9 k-points, bands at 1 k-point, spin-polarised): 71 min on 32 vCPUs (Intel Xeon).", "Together these used 514 vCPU-hours."]}}